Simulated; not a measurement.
{"formula": "Y4Ru2Pt", "space_group": "R-3m", "property": "relaxed structure and formation energy", "method": {"name": "r²SCAN", "program": "dft", "known_error": "On alloys and other crystals with few anions or none in our tests, it missed measured formation enthalpies by 0.05 eV per atom and volumes by 1.5% on average. Its competing phases and elements may have used any of our builds. Put on one zero, their energies agreed within 0.13 meV per atom in nine of ten, but about one magnetic run in fifty ended in another state."}, "notes": ["A learned potential took the relaxation's first steps, and DFT finished it. No distortion of lower symmetry was looked for, except any that an order of spins or orbitals brings, so the crystal may be unstable against one.", "The values with spin–orbit coupling rest on a further run, with no atom moved. All the others leave it out.", "The hull is built from a list of measured and predicted phases of these elements, in the same method. Most of those were relaxed by a learned potential and then loosely by DFT, which in a few left the potential's cell as it was.", "In our tests the cohesive energies of 22 transition metals missed by 0.4 eV per atom on average, and a compound carries its elements' errors in proportion.", "The states at the Fermi level are averaged over about 0.1 eV.", "A label such as Y1 counts that element's sites, in the structure's order.", "The formation energy is relative to hcp Y (ferromagnetic in r²SCAN, unlike the real metal; the moments lower that metal by about 40 meV per Y atom), hcp Ru and fcc Pt.", "Our list of phases has no other structure of this formula, so none was compared."], "values": {"formation_energy_eV_per_atom": -0.56, "energy_above_hull_meV_per_atom": 67, "cohesive_energy_eV_per_atom": 5.52, "band_gap_eV": 0.0, "states_at_fermi_level_per_eV_per_atom": 0.46, "unenhanced_sommerfeld_coefficient_mJ_per_K2_per_mol_of_atoms": 1.07, "density_g_per_cm3": 7.95, "volume_Å3_per_atom": 22.47, "magnetic_order": "none", "formation_energy_with_spin_orbit_eV_per_atom": -0.55, "band_gap_with_spin_orbit_eV": 0.0, "states_at_fermi_level_with_spin_orbit_per_eV_per_atom": 0.46, "dimensions_of_bonding": 3, "is_polar": false, "nearest_neighbours_Å": {"Y–Ru": 2.91, "Y–Pt": 2.97}, "neighbours": {"Y1": "4 Ru (1 at 2.93 and 3 at 2.98 Å), 1 Pt at 2.99 Å and 6 Y (3 at 3.34 and 3 at 3.39 Å)", "Y2": "4 Ru (3 at 2.91 and 1 at 2.96 Å), 3 Pt at 2.97 Å and 6 Y (3 at 3.39 and 3 at 3.48 Å)", "Ru": "8 Y at 2.91 to 2.98 Å and 3 Pt at 3.38 Å", "Pt": "8 Y (6 at 2.97 and 2 at 2.99 Å) and 6 Ru at 3.38 Å"}, "lowest_mixture_of_other_formulas": [{"formula": "Y2RuPt", "space_group": "P4/mmm", "share_of_atoms": 0.571, "formation_energy_eV_per_atom": -0.85, "structure_is_from": "Alexandria"}, {"formula": "Y7Ru3", "space_group": "Pnma", "share_of_atoms": 0.286, "formation_energy_eV_per_atom": -0.326, "structure_is_by_analogy": true}, {"formula": "Y3Ru2", "space_group": "I4/mmm", "share_of_atoms": 0.143, "formation_energy_eV_per_atom": -0.331, "structure_is_by_analogy": true}], "energy_above_that_mixture_meV_per_atom": 67}, "structure": {"cell": {"a": 4.815, "c": 23.501}, "sites": [["Y", "6c", 0, 0, 0.1271], ["Y", "6c", 0, 0, 0.3778], ["Ru", "6c", 0, 0, 0.2517], ["Pt", "3a", 0, 0, 0]], "relaxed_in": "r²SCAN", "before_relaxation": {"source": "a calculated one from the Alexandria database", "space_group": "R-3m", "cell": {"a": 4.845, "c": 23.618}, "sites": [["Y", "6c", 0, 0, 0.1272], ["Y", "6c", 0, 0, 0.3778], ["Ru", "6c", 0, 0, 0.2516], ["Pt", "3a", 0, 0, 0]]}}, "notes_on_the_results": {"notes": ["No lower state came from starting with parallel spins."]}, "run_times": {"relaxation_and_ground_state": ["The learned potential PET-MAD, first guess at the structure, which DFT may not use (7 atoms): 10 s on 4 vCPUs (AMD EPYC).", "r²SCAN single point, 5 runs (7 atoms): from 9 s (242 k-points, light settings) to 17 s (500 k-points) on 4 vCPUs (Intel Xeon), summing to 69 s.", "r²SCAN relaxation (7 atoms, 256 k-points, 5 steps): 20 s on 4 vCPUs (Intel Xeon).", "r²SCAN single point with band energies (7 atoms, 256 k-points, bands at 154 k-points): 23 s on 4 vCPUs (Intel Xeon).", "r²SCAN single point with density of states (7 atoms, 108 k-points, 864-point k-mesh for the density of states): 15 s on 4 vCPUs (Intel Xeon).", "r²SCAN+SOC single point with density of states (7 atoms, 108 k-points, 864-point k-mesh for the density of states): 18 s on 16 vCPUs (Intel Xeon).", "Together these used 14 vCPU-minutes."]}}